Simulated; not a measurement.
{"formula": "Ca3Zn2Sb4", "space_group": "C2/m", "property": "plasma frequency and Fermi velocity", "method": {"name": "r²SCAN+rVV10", "program": "The DFT code and BoltzTraP2 26.3.1", "known_error": "In our tests on 28 metals, its plasma frequencies missed the measured ones by 13% in the median and were mostly too high, most of all in the magnets Fe and FeSn, at 1.7 and 2.6 times the measured."}, "notes": ["BoltzTraP2 interpolated the bands from 783 irreducible k-points. The sums over the Fermi surface are at 300 K, without spin–orbit coupling. The plasma frequency is Drude's, unscreened. All electrons are taken to have one mean free path λ, which isn't calculated. Correlations that make electrons heavier are left out."], "structure": {"cell": {"a": 16.344, "b": 4.442, "c": 7.147, "beta": 113.07}, "sites": [["Ca", "2a", 0, 0, 0], ["Ca", "4i", 0.1389, 0, 0.592], ["Zn", "4i", 0.3279, 0, 0.0231], ["Sb", "4i", 0.209, 0, 0.2153], ["Sb", "4i", 0.5008, 0, 0.6988]], "relaxed_in": "r²SCAN+rVV10", "starting_structure": "a calculated one from the Alexandria database"}, "values": {"plasma_frequency_eV": 1.74, "rms_fermi_velocity_1e5_m_per_s": 4.35, "resistivity_times_mean_free_path_1e-16_ohm_m2": 75.6, "lowest_plasma_frequency_eV": 0.85, "highest_plasma_frequency_eV": 2.18, "resistivity_times_mean_free_path_along_best_axis_1e-16_ohm_m2": 51.5, "resistivity_times_mean_free_path_along_worst_axis_1e-16_ohm_m2": 242}, "ground_state": {"method": "r²SCAN+rVV10", "program": "dft", "energy_above_hull_meV_per_atom": 22, "magnetic_order": "none"}, "notes_on_the_results": {"notes": ["The plasma frequency is 2.18 eV along c, 1.90 along b and 0.85 normal to the bc plane, with a root mean square of 1.74. On their own k-mesh, these sums have 0.16 states per eV and atom at the Fermi level.", "The resistivity times λ is 51.5 × 10⁻¹⁶ Ω m² along c, 61.9 along b and 242 normal to the bc plane, with a harmonic mean of 75.6."]}, "run_times": {"this_property": ["r²SCAN+rVV10 single point with band energies, 5 runs (9 atoms, 192 k-points): from 12 s (bands at 112 k-points) to 25 s (bands at 783 k-points) on 16 vCPUs (AMD EPYC), summing to 89 s.", "BoltzTraP2, band interpolation and Boltzmann transport, 3 runs (9 atoms): from 3 s (3 bands, 112 irreducible k-points) to 5 s (4 bands, 783 irreducible k-points) on 4 vCPUs (AMD EPYC), summing to 11 s.", "Together these used 24 vCPU-minutes."]}}